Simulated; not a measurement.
{"formula": "SrBi4S7", "space_group": "Cm", "property": "Pockels effect", "method": {"name": "r²SCAN perturbation theory for χ⁽²⁾, the Raman tensors and the Born charges, and r²SCAN+rVV10 finite displacements for the vibrations at Γ, in a clamped cell at 0 K and at low optical frequency", "program": "The DFT code, with our own scripts for combining those by Veithen, Gonze and Ghosez's formula", "known_error": "The error of these figures isn't known, since our tests against measurement counted no such run."}, "notes": ["If spin–orbit coupling, which this response leaves out, makes the real gap narrower than r²SCAN's is without it, the electrons' response is probably larger.", "Where a cation has a lone pair, as Pb, Bi and Sn can, r²SCAN can greatly overstate the polar distortion, as it did in PbTiO₃ and Sn₂P₂S₆.", "The remaining notes are on the crystal's structure and ground state.", "Without spin–orbit coupling, the gap in r²SCAN+rVV10 of a compound of Pb, Bi or Po can be far wider than the real one, as it is in PbTe and Bi₂Te₃.", "With spin–orbit coupling a gap in r²SCAN+rVV10 is usually too narrow, so it needn't be nearer the real one than the gap without."], "caution": "Some of these results are doubtful; see the notes after them.", "values": {"largest_r_pm_per_V": null, "largest_n3r_pm_per_V": null, "largest_n3r_over_the_permittivity_along_the_field_pm_per_V": null}, "structure": {"cell": {"a": 13.95, "b": 4.025, "c": 11.572, "beta": 102.98}, "sites": [["Sr", "2a", 0, 0, 0], ["Bi", "2a", 0.1485, 0, 0.4674], ["Bi", "2a", 0.2497, 0, 0.8687], ["Bi", "2a", 0.4378, 0, 0.5933], ["Bi", "2a", 0.7695, 0, 0.198], ["S", "2a", 0.0708, 0, 0.6774], ["S", "2a", 0.1468, 0, 0.2313], ["S", "2a", 0.3769, 0, 0.0832], ["S", "2a", 0.5137, 0, 0.4023], ["S", "2a", 0.6483, 0, 0.9776], ["S", "2a", 0.808, 0, 0.4601], ["S", "2a", 0.8453, 0, 0.7809]], "relaxed_in": "r²SCAN+rVV10", "starting_structure": "a calculated one from the Alexandria database"}, "ground_state": {"method": "r²SCAN+rVV10", "program": "dft", "energy_above_hull_meV_per_atom": 36, "magnetic_order": "none"}, "notes_on_the_results": {"notes": ["This run failed a check, so its figures are only in these notes, as calculated, and aren't given as values. A polar vibration, at 9 cm⁻¹, is too near zero to tell whether the crystal would distort, since for such a vibration a real frequency under 20 cm⁻¹ can't be told from an imaginary one. That vibration's kinetic energy is 84% Bi and 10% S. The polar vibrations' springs are so weak, above all that of the one at 9 cm⁻¹, that an error of 0.06 eV/Å² in the force constants could change the result by more than a quarter.", "The electrons' response keeps r²SCAN's own gap, which is about 1.4 eV on its k-mesh, though a mesh can miss the band edges. The cell is clamped, as above its acoustic resonances, so the part that a piezoelectric strain adds is left out.", "r in pm/V, with its electrons' and its ions' parts in brackets, and x along a, y along b and z normal to both: r₆₂ = +80.2 (+1.60, +78.6), r₄₂ = −43.2 (−0.60, −42.6), r₅₃ = +11.9 (+1.47, +10.4), r₃₁ = +10.4 (+1.44, +9.00), r₅₁ = −6.04 (−0.64, −5.39), r₁₁ = +3.26 (+1.95, +1.32), and the other independent entries are smaller.", "The largest coefficient for any polarisation of the light and direction of the field is 91.5 pm/V, for light polarised at θ = 70° from z and φ = 131° from x, and a field at θ = 86° from z and φ = 94° from x. The clamped permittivity along that field is 394.", "Of that coefficient, taken as positive, the electrons give +1.89 pm/V and the ions +89.6. The ions' largest part comes from the vibration at 9 cm⁻¹ (+92.2 pm/V, with its kinetic energy 84% on Bi and 10% on S). With the force constants stiffer by an assumed error of 0.06 eV/Å², the largest r would be about 34.5 pm/V. With them as much softer, it could change far more.", "The electrons' refractive index n at low frequency is 2.900 for light polarised at θ = 45° from z and φ = 0° from x; 3.188 at θ = 45° from z and φ = 180° from x; 3.318 along b (x lies along a, and z is normal to a and b). A field E changes the refractive index n by −n³rE/2.", "The product n³r reaches 3120 pm/V, for about the same light and field as r.", "The ratio of n³r to the clamped permittivity along the field reaches 17.6 pm/V, for light polarised at θ = 60° from z and φ = 133° from x, and a field at θ = 14° from z and φ = 74° from x. There n is 3.237, the clamped permittivity is 53.3, and r is 27.7 pm/V, of which the electrons give +1.63 pm/V and the ions +26.0. The ions' largest parts come from the vibrations at 9 cm⁻¹ (+20.1 pm/V, with its kinetic energy 84% on Bi and 10% on S) and 31 cm⁻¹ (+3.26 pm/V, with 73% on Bi and 19% on S). With the force constants stiffer by an assumed error of 0.06 eV/Å², the r in the largest n³r over the permittivity would be about 14.7 pm/V. With them as much softer, it could change far more.", "The remaining notes are on the crystal's structure and ground state.", "In a separate calculation of its elastic constants at 0 K, a strain lowered the structure's energy, so it came out mechanically unstable. These values are for it undistorted."]}, "run_times": {"this_property": ["r²SCAN DFPT Raman tensors and χ⁽²⁾ with their ground state (12 atoms, 72 k-points, 400-point k-mesh for the density and further k-points of its own for the field's response): 8.7 min on 16 vCPUs (AMD EPYC).", "r²SCAN+rVV10 finite-difference Γ-point phonons with their ground state, 2 runs (12 atoms): 3.6 min (80 k-points) and 22 min (320 k-points) on 16 vCPUs.", "r²SCAN DFPT permittivity and Born charges with their ground state (12 atoms, 80 k-points, 240-point k-mesh for the density and further k-points of its own for the field's response): 4.9 min on 4 vCPUs (AMD EPYC 9R45).", "Together these used 9.5 vCPU-hours."]}}